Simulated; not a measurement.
{"formula": "Y6Ir5Au", "space_group": "Cmmm", "property": "orbital make-up of the electronic states", "method": {"name": "r²SCAN, with Löwdin's projections of the states", "program": "our DFT code", "known_error": "In our tests on 61 crystals, our DFT code and VASP agreed within 0.05 eV on a centre and 1 point on a share nine times in ten, but another choice of orbitals often changes a share by 10 to 60% of itself, and typically moves a centre by 0.1 eV, or by 0.3 for an early metal's d and 0.7 for a metal's p."}, "notes": ["Our DFT code projects the states on free atoms' orbitals, made orthogonal by Löwdin's method, and our own script averages over energy, so counts and shares are approximate.", "A shell's centre is the mean energy of the middle 80% of its filled states, over all its element's atoms, and its marks are the means around their 10% and 90% points. Its count includes its share of the bonds, so a formally empty shell has one too.", "Energies are from the Fermi level, and states are counted down to −12 eV, or −17 for Y 4d. A shell may have gaps between its marks, so its centre is a mean and needn't be a level. Weight in a distant band can pull a mark far out, and the centre too.", "Densities of states are of both spins, and are converged to about 5%, except beside narrow peaks and in dips. Those at the Fermi level are averaged over about 0.1 eV, so beside a steep edge they take in its tail.", "The rest of the states lies in shells that aren't named, such as most elements' outer s, or in no orbital, as between the atoms. Most metals' empty p shells aren't projected on, so their neighbours' counts and shares take in part of that weight.", "The d shell of Y is wide enough to take in part of the neighbours' states, so its weight in the filled states and at the Fermi level can be too high.", "These states are calculated without spin–orbit coupling, which would split Au 5d and Ir 5d.", "The remaining notes are on the crystal's structure and ground state.", "The magnetic orders were compared without spin–orbit coupling, which is strong on Ir, and can change which is lowest."], "caution": "The crystal's structure or ground state is in some doubt; see the notes after the results.", "values": {"filled_shells": {"Y 4d": {"electrons_per_atom": 2.1, "centre_eV": -2.89, "lower_mark_eV": -5.0, "upper_mark_eV": -0.9}, "Ir 5d": {"electrons_per_atom": 8.1, "centre_eV": -2.56, "lower_mark_eV": -3.7, "upper_mark_eV": -1.5}, "Au 5d": {"electrons_per_atom": 9.6, "centre_eV": -5.38, "lower_mark_eV": -5.6, "upper_mark_eV": -4.2}}, "states_at_the_fermi_level_per_eV_per_atom": 0.44, "mean_states_per_eV_per_atom_in_ranges_from_the_fermi_level": {"−1.5 to 0 eV": 0.42, "−0.3 to 0 eV": 0.36, "0 to 0.3 eV": 0.5, "0 to 1.5 eV": 0.6}, "shares_at_the_fermi_level_percent": {"Ir 5d": 41, "Y 4d": 35, "Au 5d": 2, "the rest": 23}, "states_at_the_fermi_level_per_eV_per_atom_of_its_element": {"Y 4d": 0.3, "Ir 5d": 0.43, "Au 5d": 0.094}}, "structure": {"cell": {"a": 4.878, "b": 14.633, "c": 6.872}, "sites": [["Y", "4k", 0, 0, 0.244], ["Y", "8n", 0, 0.3306, 0.2479], ["Ir", "2b", 0.5, 0, 0], ["Ir", "4i", 0, 0.1663, 0], ["Ir", "4j", 0, 0.1662, 0.5], ["Au", "2c", 0.5, 0, 0.5]], "relaxed_in": "r²SCAN", "starting_structure": "a calculated one from the Alexandria database"}, "ground_state": {"method": "r²SCAN", "program": "our DFT code", "energy_above_hull_meV_per_atom": 13, "magnetic_order": "ferromagnetic", "kind_of_order_is_decided_in_this_method": false}, "notes_on_the_results": {"notes": ["Within 1.5 eV of the Fermi level the density of states, per eV and atom and averaged over about 0.1 eV, is highest (0.74) at the upper end of that range. Within 1.5 eV of the Fermi level it is lowest (0.25) at −0.55 eV.", "The remaining notes are on the crystal's structure and ground state.", "The magnetic order is undecided, since the lowest states are too close to rank with confidence. DFT often gives a metal weak moments that the real one lacks, so this one's may not be real."]}, "run_times": {"this_property": ["Our DFT code, r²SCAN single point with density of states (12 atoms, 320 k-points, 1,960-point k-mesh for the density of states, spin-polarised): 74 s on 16 vCPUs (AMD EPYC)."]}}